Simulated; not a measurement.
{"formula": "MgNiP2O7", "space_group": "P-1", "property": "relaxed structure and formation energy", "method": {"name": "r²SCAN+U (U = 2.4 eV on Ni)", "program": "dft", "known_error": "On oxides and halides with a U in our tests, it missed measured formation enthalpies by 0.03 eV per atom and volumes by 1% on average. Its competing phases and elements may have used any of our builds. Put on one zero, their energies agreed within 0.13 meV per atom in nine of ten, but about one magnetic run in fifty ended in another state."}, "notes": ["A learned potential took the relaxation's first steps, and DFT finished it. No distortion of lower symmetry was looked for, except any that an order of spins or orbitals brings, so the crystal may be unstable against one.", "The hull is built from a list of measured and predicted phases of these elements, in the same method. Most of those were relaxed by a learned potential and then loosely by DFT, which in a few left the potential's cell as it was.", "The energies of the metals with a U, and of O₂, F₂ and Cl₂, each have a shift that is fitted to measured formation enthalpies.", "A label such as P1 counts that element's sites, in the structure's order.", "The formation energy is relative to hcp Mg, Ni's fitted energy, black P (measured enthalpies usually start from red P or else from white P, which lies higher) and O₂'s fitted energy.", "The relaxed crystal is itself among the listed phases, one from the Materials Project.", "Its gap is called direct or indirect in the zone of the magnetic cell, which is twice as large as the crystal's primitive cell and folds its bands.", "In our tests on oxides of divalent Mn or Ni, the gap in r²SCAN with a U was mostly too narrow, by up to 1.8 eV.", "r²SCAN+U can choose the wrong magnetic order, or give one to a crystal that really has none."], "structure": {"cell": {"a": 5.445, "b": 6.357, "c": 7.289, "alpha": 82.38, "beta": 87.24, "gamma": 71.73}, "sites": [["Mg", "2i", 0.1711, 0.3433, 0.3471], ["Ni", "2i", 0.2419, 0.836, 0.7997], ["P", "2i", 0.2659, 0.8039, 0.3869], ["P", "2i", 0.3126, 0.3131, 0.9065], ["O", "2i", 0.1031, 0.649, 0.431], ["O", "2i", 0.1087, 0.0459, 0.3268], ["O", "2i", 0.1433, 0.5466, 0.8293], ["O", "2i", 0.2009, 0.1301, 0.8843], ["O", "2i", 0.3977, 0.31, 0.1039], ["O", "2i", 0.4236, 0.7215, 0.2087], ["O", "2i", 0.447, 0.7862, 0.5465]], "relaxed_in": "r²SCAN+U (U = 2.4 eV on Ni)", "before_relaxation": {"source": "a calculated one from the Alexandria database", "space_group": "P-1", "cell": {"a": 5.522, "b": 6.411, "c": 7.363, "alpha": 82.45, "beta": 87.44, "gamma": 71.59}, "sites": [["Mg", "2i", 0.1703, 0.3427, 0.3457], ["Ni", "2i", 0.2438, 0.8377, 0.798], ["P", "2i", 0.2666, 0.8028, 0.3871], ["P", "2i", 0.3142, 0.3134, 0.9049], ["O", "2i", 0.106, 0.6473, 0.4315], ["O", "2i", 0.1082, 0.0446, 0.3265], ["O", "2i", 0.1449, 0.5478, 0.8299], ["O", "2i", 0.2034, 0.1318, 0.8795], ["O", "2i", 0.3983, 0.3077, 0.1028], ["O", "2i", 0.4232, 0.7197, 0.2094], ["O", "2i", 0.4469, 0.7868, 0.5461]]}}, "values": {"formation_energy_eV_per_atom": -2.478, "energy_above_hull_meV_per_atom": 4, "band_gap_eV": 3.84, "gap_is_direct": false, "least_direct_gap_eV": 3.85, "density_g_per_cm3": 3.59, "volume_Å3_per_atom": 10.79, "magnetic_order": "antiferromagnetic", "kind_of_order_is_decided_in_this_method": true, "net_moment_μB_per_formula_unit": 0.0, "dimensions_of_bonding": 3, "is_polar": false, "nearest_neighbours_Å": {"P–O": 1.5, "Ni–O": 1.99, "Mg–O": 2.03}, "neighbours": {"Mg": "6 O at 2.03 to 2.14 Å [MgO₆ octahedron, angles 76 to 112°]", "Ni": "5 O at 1.99 to 2.12 Å", "P1 and P2": "4 O at 1.50 to 1.60 Å", "O1": "1 P at 1.51 Å and 2 Mg at 2.03 and 2.14 Å", "O2, O3, O5 and O7": "1 P at 1.52 to 1.53 Å, 1 Ni at 2.01 to 2.12 Å and 1 Mg at 2.05 to 2.13 Å", "O4": "1 P at 1.50 Å and 1 Ni at 1.99 Å (P–O–Ni 149°)", "O6": "2 P at 1.58 and 1.60 Å (147° apart)"}, "shortest_distances_of_other_pairs_Å": {"Mg–Ni": 3.11, "Mg–Mg": 3.3}, "lowest_mixture_of_other_formulas": [{"formula": "Mg2P2O7", "space_group": "P2_1/c", "share_of_atoms": 0.5, "formation_energy_eV_per_atom": -2.866, "structure_is_from": "the Materials Project"}, {"formula": "Ni2P2O7", "space_group": "P2_1/c", "share_of_atoms": 0.5, "formation_energy_eV_per_atom": -2.1, "structure_is_from": "the Materials Project"}], "energy_above_that_mixture_meV_per_atom": 4}, "notes_on_the_results": {"notes": ["Through its 6 O, Mg shares edges with 1 Mg and 2 Ni, and corners with 6 P. Through its 5 O, Ni shares edges with 2 Mg, and corners with 5 P. Through its 4 O, P1 shares corners with 4 Mg, 2 Ni and 1 P (P–O–P 147°). Through its 4 O, P2 shares corners with 2 Mg, 3 Ni and 1 P (P–O–P 147°).", "Another structure of this formula, one from the Materials Project in space group C2, lies 2 meV per atom above the crystal, which counts as a tie, and its volume is about 2% smaller.", "Occupations of the d shells' natural orbitals, out of 1 for each spin, with U = 2.4 eV on Ni: Ni, majority 1.00 × 3, 0.99 × 2 and minority 1.00 × 3, 0.14, 0.08."]}, "run_times": {"relaxation_and_ground_state": ["The learned potential PET-OMat, first guess at the structure, which DFT may not use (22 atoms): 12 s on 4 vCPUs (AMD EPYC).", "r²SCAN+U single point, 22 runs (spin-polarised): from 7 s (22 atoms, 32 k-points, light settings) to 44 s (44 atoms, 90 k-points) on 16 vCPUs (AMD EPYC), summing to 4.6 min.", "r²SCAN+U single point, 4 runs (22 atoms, 24 k-points, light settings): from 9 s to 19 s (spin-polarised) on 4 vCPUs (AMD EPYC), summing to 54 s.", "r²SCAN+U relaxation (22 atoms, 48 k-points, spin-polarised, 6 steps): 16 s on 16 vCPUs (AMD EPYC).", "r²SCAN+U single point with band energies, 2 runs (44 atoms, 90 k-points, spin-polarised): 59 s (bands at 37 k-points) and 91 s (bands at 70 k-points) on 16 vCPUs (AMD EPYC).", "Together these used 2.0 vCPU-hours."]}}